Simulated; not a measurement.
{"formula": "KMgH2F", "space_group": "P4/mmm", "property": "orbital make-up of the electronic states", "method": {"name": "r²SCAN, with Löwdin's projections of the states", "program": "our DFT code", "known_error": "In our tests on 61 crystals, our DFT code and VASP agreed within 0.05 eV on a centre and 1 point on a share nine times in ten, but another choice of orbitals often changes a share by 10 to 60% of itself, and typically moves a centre by 0.1 eV, or by 0.3 for an early metal's d and 0.7 for a metal's p."}, "notes": ["Our DFT code projects the states on free atoms' orbitals, made orthogonal by Löwdin's method, and our own script averages over energy, so counts and shares are approximate.", "A shell's centre is the mean energy of the middle 80% of its filled states, over all its element's atoms, and its marks are the means around their 10% and 90% points. Its count includes its share of the bonds, so a formally empty shell has one too.", "What a shell has below the lowest energy that is counted, as in the 2s bands of N, O and F, is left out, so its count can be short.", "Energies are from the valence-band top, and states are counted down to −12 eV, or −17 for K 3p. A shell may have gaps between its marks, so its centre is a mean and needn't be a level. Weight in a distant band can pull a mark far out, and the centre too.", "The shares of the highest filled and the lowest empty state are means over any states that are degenerate with them. Those within 0.3 eV can differ, since a flatter band nearby can outweigh that state.", "The remaining notes are on the crystal's structure and ground state.", "The gap in r²SCAN is typically 20 to 30% too narrow, by our tests."], "caution": "Some of these results are doubtful; see the notes after them.", "values": {"filled_shells": {"K 3p": {"electrons_per_atom": 6.0, "centre_eV": -12.89, "lower_mark_eV": -13.0, "upper_mark_eV": -12.8}, "H 1s": {"electrons_per_atom": 1.6, "centre_eV": -1.87, "lower_mark_eV": -3.6, "upper_mark_eV": -0.7}, "F 2p": {"electrons_per_atom": 5.8, "centre_eV": -5.03, "lower_mark_eV": -6.0, "upper_mark_eV": -4.1}}, "shares_within_0.3_eV_of_the_valence_band_top_percent": {"H 1s": 97, "the rest": 3}, "shares_within_0.3_eV_of_the_conduction_band_bottom_percent": {"H 1s": 2, "the rest": 98}, "shares_of_the_highest_filled_state_percent": {"H 1s": 98, "the rest": 2}, "shares_of_the_lowest_empty_state_percent": {"the rest": 100}}, "structure": {"cell": {"a": 3.961, "c": 4.038}, "sites": [["K", "1a", 0, 0, 0], ["Mg", "1d", 0.5, 0.5, 0.5], ["H", "2e", 0, 0.5, 0.5], ["F", "1c", 0.5, 0.5, 0]], "relaxed_in": "r²SCAN", "starting_structure": "a calculated one, made by putting other elements into a structure from the Materials Project or the Crystallography Open Database and relaxing it with the learned potential PET-OMat"}, "ground_state": {"method": "r²SCAN", "program": "our DFT code", "energy_above_hull_meV_per_atom": 19, "magnetic_order": "none"}, "notes_on_the_results": {"notes": ["The highest energy at which K 3p holds most of the states is −12.73 eV, and the next band begins 6.35 eV above that.", "The rest of the states lies in shells that aren't named, such as most elements' outer s, or in no orbital, as between the atoms. At the conduction-band bottom it is so large that the named shells are a poor description. Most metals' empty p shells aren't projected on, so their neighbours' counts and shares take in part of that weight."]}, "run_times": {"this_property": ["Our DFT code, r²SCAN single point with density of states (5 atoms, 294 k-points, 14×14×14 k-mesh for the density of states): 7 s on 4 vCPUs (Intel Xeon)."]}}